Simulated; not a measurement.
{"formula": "Sn4OSe3", "space_group": "Pmn2_1", "property": "Mössbauer parameters", "of": {"nucleus": "119Sn"}, "method": {"name": "r²SCAN+rVV10", "program": "dft", "known_error": "In our tests its isomer shifts missed 27 measured ones by 0.12 mm/s on average, and its splittings were typically a quarter off, and too large for tin(II)."}, "notes": ["The parameters are for atoms at rest. Velocities are for the γ ray of 23.87 keV. The splitting has the sign of eQVzz, for the excited level's tabulated quadrupole moment Q of −132 mb (Stone, IAEA, INDC(NDS)-0833, 2021). A site's number counts its element's sites in the structure's order.", "The isomer shift is against CaSnO₃ or SnO₂, from the density at the nucleus by a straight line that is fitted to the measured shifts of 27 sites. How well it ranks similar crystals hasn't been tested.", "Spin–orbit coupling is left out, which can move the gradients at and beside Sn. In our tests it moved some heavy elements' by next to nothing, and Bi's in Bi₂Se₃ by over half."], "caution": "The crystal's structure or ground state is in some doubt; see the notes after the results.", "structure": {"cell": {"a": 10.146, "b": 7.063, "c": 6.082}, "sites": [["Sn", "2a", 0, 0.1017, 0], ["Sn", "2a", 0, 0.7349, 0.4589], ["Sn", "4b", 0.1815, 0.7116, 0.9582], ["O", "2a", 0, 0.6506, 0.7902], ["Se", "2a", 0, 0.105, 0.5574], ["Se", "4b", 0.2151, 0.3353, 0.0432]], "relaxed_in": "r²SCAN+rVV10", "starting_structure": "a calculated one from the Alexandria database"}, "values": {"sites": {"Sn1": {"isomer_shift_mm_per_s": 3.17, "quadrupole_splitting_mm_per_s": 0.96, "Vzz_1e21_V_per_m2": -11.4, "asymmetry": 0.29, "Vzz_axis": "at 29° to its shortest bond (to Se)"}, "Sn2": {"isomer_shift_mm_per_s": 2.92, "quadrupole_splitting_mm_per_s": 1.77, "Vzz_1e21_V_per_m2": -19.9, "asymmetry": 0.68, "Vzz_axis": "at 42° to its shortest bond (to O)"}, "Sn3": {"isomer_shift_mm_per_s": 3.11, "quadrupole_splitting_mm_per_s": 1.21, "Vzz_1e21_V_per_m2": -14.5, "asymmetry": 0.2, "Vzz_axis": "at 51° to its shortest bond (to O)"}}, "mean_isomer_shift_mm_per_s": 3.08}, "ground_state": {"method": "r²SCAN+rVV10", "program": "dft", "energy_above_hull_meV_per_atom": 124, "magnetic_order": "none"}, "notes_on_the_results": {"notes": ["By Löwdin's projections, Sn1's valence shell holds 1.72 s and 1.94 p electrons, of which the p orbital along the axis of Vzz holds 0.72 electrons, and the two across it 0.61 each on average; Sn2's valence shell holds 1.68 s and 1.79 p electrons, of which the p orbital along the axis of Vzz holds 0.72 electrons, and the two across it 0.53 each on average; Sn3's valence shell holds 1.72 s and 1.74 p electrons, of which the p orbital along the axis of Vzz holds 0.69 electrons, and the two across it 0.52 each on average. These counts move charge from anions to cations, so they compare only between sites with like neighbours, and to about 0.03 electron. In our tests an imbalance of under 0.2 electron followed the gradient poorly. In a few test crystals an s electron was worth about +3.6 mm/s of shift, and a p electron −0.4.", "The remaining notes are on the crystal's structure and ground state.", "At its size, the gap in r²SCAN+rVV10 is typically 20 to 40% too narrow, by our tests, and can be under half the real one."]}, "run_times": {"this_property": ["r²SCAN+rVV10 single point with electric field gradients (16 atoms, 90 k-points): 18 s on 16 vCPUs (AMD EPYC).", "r²SCAN+rVV10 single point (16 atoms, 90 k-points): 27 s on 16 vCPUs (AMD EPYC).", "Together these used 12 vCPU-minutes."]}}